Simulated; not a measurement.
{"material": "amorphous Y₀.₈Pr₀.₂O₁.₅ on Si", "family": "amorphous insulators on silicon, germanium and other cubic channels", "design": {"channel": "Si", "host": "Y", "guest": "Pr", "share": 0.2, "nitrogen": 0}, "what": "one periodic stack of amorphous Y₀.₈Pr₀.₂O₁.₅ and Si(001), with two interfaces", "formula": "Pr9Y35O82Si88", "method": "A stack is periodic, with two abrupt interfaces on Si(001), and has no native oxide, interlayer, hydrogen or fixed charge. The insulator has just enough extra anions to take the electrons of the faces' cut bonds. The insulator was melted and quenched between the faces by the learned potential PET-MAD, with every mass set to 25 u, under restraints that keep the channel whole, its back bonds free of anions, the anions apart and the film unpolarised. Then r²SCAN relaxed it for up to about eight steps at one k-point, with the channel's inner planes held, and lined up the two sides by the potentials at their atoms. The insulator's edges are medians over 6 cells of the glass alone, which PET-MAD quenched and r²SCAN relaxed. They are from PBE0 with 1/ε∞ of exact exchange, in one snapshot of PET-MAD's zero-point and 300 K vibrations. The channel's edges are HSE06's at r²SCAN's lattice, with the valence edge raised as spin–orbit coupling raises r²SCAN's. The code is our DFT code, but for the channel's lattice and spin–orbit shift and the glass's ε∞, which are VASP's.", "check_against_measurements": {"summary": "This method failed its check, against internal photoemission from one group on 12 channels and photoemission from seven groups on silicon. Between channels, a change in the insulator's conduction edge over the channel's valence edge was 0.68 eV off (root mean square), where 0.5 was allowed and predicting no change gives 0.70. A change of insulator was 0.69 eV off for electrons, against 0.64, and 0.87 for holes, against 0.92. Without silica, both were about twice as far off as predicting no change. Against internal photoemission, the conduction edges of insulators other than silica lay 0.5 eV too low on silicon, on average, and 0.5 eV too high on germanium. Barriers for holes were 0.7 eV too high on average, and Al₂O₃'s and HfO₂'s on silicon 0.9 to 2.3 eV too high. Nine of the alloy channels weren't compared, SiGe among them. The channel's gap, which the barrier for electrons subtracts, is unchecked, as are the density, the permittivity and the bonds.", "properties": {}}, "known_limit": "Where our DFT code holds a lanthanide's 4f shell in the core, it uses pslibrary's PAW files with an added f projector. That projector was set by agreement with VASP, so a repeat in VASP isn't wholly independent.", "caveats": ["The potential feels no long-range field, and it sets where the ions near the interface end up, and so the interface's dipole. Melting eight pairs again in r²SCAN moved their mean barriers by up to 0.7 eV, and the standard errors leave that out.", "A stack has a gap if r²SCAN gives it over 0.3 eV at its one k-point. The others are averaged in, and the mean is unsound if they are the majority.", "The learned potential treated Pr as La. DFT has Pr with its 4f shell in the core, so the edges leave out any 4f levels.", "By our own rule, a cell is partly crystallised if its cations' strongest Bragg peak is over half a perfect crystal's. Glassy ones have 0.15 to 0.4 of it, and some lie between.", "The hybrid's gaps of these glasses can miss those of real films by about 2 eV either way. Silica's is 9.9 eV against a measured 8.9 (Afanas'ev and Stesmans, 2000)."], "against_photoemission": "This very pair wasn't compared. In the check's Y₂O₃ on Si, the insulator's conduction edge over the channel's valence edge is 0.13 eV below the median of 2 series of measurements (whose values span 0.4 eV), and the barrier for holes is 0.14 eV below the median of 2 series of measurements (whose values span 0.8 eV). This design may miss by another amount.", "this_stack": {"electron_barrier_ev": 1.151, "hole_barrier_ev": 3.162, "r2scan_gap_at_one_k_point_ev": 1.238}, "mean_of_all_stacks": {"electron_barrier_ev": 1.777, "hole_barrier_ev": 2.537, "percent_with_a_gap": 90.0}, "partly_crystallised": false, "strongest_bragg_peak_of_the_cations": 0.373, "mean_atom_of_the_channel_faces": {"bonds_to_insulator_anions": 2.0, "bonds_to_insulator_cations": 0.0, "bonds_along_the_face": 0.0, "share_with_under_four_bonds": 0.0}, "largest_force_left_ev_angstrom": 0.08, "quench_ps": 13.8, "structure_from_learned_potential": {"lattice_angstrom": [[10.88, 0.0, 0.0], [0.0, 10.88, 0.0], [0.0, 0.0, 32.418]], "sites_fractional": [["Si", 0.0173, 0.0295, 0.4203], ["Si", 0.2313, 0.2312, 0.4227], ["Si", 0.971, 0.4877, 0.4186], ["Si", 0.2669, 0.7755, 0.4181], ["Si", 0.4833, 0.9735, 0.4235], ["Si", 0.7645, 0.2671, 0.4112], ["Si", 0.5131, 0.5325, 0.4266], ["Si", 0.7291, 0.7362, 0.4221], ["Si", 0.1273, 0.3792, 0.381], ["Si", 0.3753, 0.1221, 0.3815], ["Si", 0.1228, 0.8832, 0.3784], ["Si", 0.3761, 0.6292, 0.379], ["Si", 0.6124, 0.3839, 0.3799], ["Si", 0.8784, 0.1251, 0.3741], ["Si", 0.6232, 0.8743, 0.3786], ["Si", 0.8688, 0.6313, 0.3775], ["Si", 0.0055, 0.2552, 0.3354], ["Si", 0.2523, 0.0026, 0.3362], ["Si", 0.0002, 0.7527, 0.3366], ["Si", 0.2511, 0.5014, 0.3374], ["Si", 0.4967, 0.2495, 0.3378], ["Si", 0.7487, 0.9976, 0.3357], ["Si", 0.5004, 0.7505, 0.3355], ["Si", 0.7459, 0.5005, 0.3361], ["Si", 0.125, 0.125, 0.2937], ["Si", 0.375, 0.375, 0.2937], ["Si", 0.125, 0.625, 0.2937], ["Si", 0.375, 0.875, 0.2937], ["Si", 0.625, 0.125, 0.2937], ["Si", 0.875, 0.375, 0.2937], ["Si", 0.625, 0.625, 0.2937], ["Si", 0.875, 0.875, 0.2937], ["Si", 0.0, 0.0, 0.2517], ["Si", 0.25, 0.25, 0.2517], ["Si", 0.0, 0.5, 0.2517], ["Si", 0.25, 0.75, 0.2517], ["Si", 0.5, 0.0, 0.2517], ["Si", 0.75, 0.25, 0.2517], ["Si", 0.5, 0.5, 0.2517], ["Si", 0.75, 0.75, 0.2517], ["Si", 0.125, 0.375, 0.2098], ["Si", 0.375, 0.125, 0.2098], ["Si", 0.125, 0.875, 0.2098], ["Si", 0.375, 0.625, 0.2098], ["Si", 0.625, 0.375, 0.2098], ["Si", 0.875, 0.125, 0.2098], ["Si", 0.625, 0.875, 0.2098], ["Si", 0.875, 0.625, 0.2098], ["Si", 0.0, 0.25, 0.1678], ["Si", 0.25, 0.0, 0.1678], ["Si", 0.0, 0.75, 0.1678], ["Si", 0.25, 0.5, 0.1678], ["Si", 0.5, 0.25, 0.1678], ["Si", 0.75, 0.0, 0.1678], ["Si", 0.5, 0.75, 0.1678], ["Si", 0.75, 0.5, 0.1678], ["Si", 0.125, 0.125, 0.1259], ["Si", 0.375, 0.375, 0.1259], ["Si", 0.125, 0.625, 0.1259], ["Si", 0.375, 0.875, 0.1259], ["Si", 0.625, 0.125, 0.1259], ["Si", 0.875, 0.375, 0.1259], ["Si", 0.625, 0.625, 0.1259], ["Si", 0.875, 0.875, 0.1259], ["Si", 0.0009, 0.0003, 0.0833], ["Si", 0.246, 0.2548, 0.0837], ["Si", 0.0024, 0.5014, 0.0845], ["Si", 0.2568, 0.7401, 0.0827], ["Si", 0.5002, 0.0031, 0.0833], ["Si", 0.7528, 0.2423, 0.0816], ["Si", 0.5064, 0.4956, 0.0812], ["Si", 0.7427, 0.7529, 0.0852], ["Si", 0.136, 0.3907, 0.0402], ["Si", 0.3654, 0.1248, 0.0426], ["Si", 0.1175, 0.8592, 0.0447], ["Si", 0.3899, 0.6243, 0.0364], ["Si", 0.6221, 0.3563, 0.0379], ["Si", 0.8839, 0.1228, 0.0369], ["Si", 0.6307, 0.8816, 0.0406], ["Si", 0.8559, 0.6131, 0.047], ["Si", 0.9896, 0.286, 0.001], ["Si", 0.2482, 0.9806, 0.0053], ["Si", 0.9705, 0.7413, 0.0074], ["Si", 0.2979, 0.4761, 0.9921], ["Si", 0.4786, 0.2423, 0.9944], ["Si", 0.7856, 0.9652, 0.996], ["Si", 0.4836, 0.7892, 0.9972], ["Si", 0.7613, 0.4757, 0.9999], ["O", 0.9773, 0.5327, 0.4665], ["O", 0.2891, 0.2741, 0.4656], ["O", 0.9324, 0.042, 0.7166], ["O", 0.9242, 0.2147, 0.6065], ["O", 0.4967, 0.8935, 0.8689], ["Pr", 0.6004, 0.5432, 0.5872], ["O", 0.9762, 0.8683, 0.546], ["O", 0.3788, 0.0938, 0.6797], ["O", 0.7888, 0.7997, 0.4626], ["O", 0.8979, 0.1809, 0.8843], ["O", 0.7792, 0.0149, 0.7864], ["Pr", 0.5727, 0.0146, 0.8114], ["O", 0.9593, 0.9794, 0.4632], ["O", 0.2817, 0.8359, 0.9048], ["Y", 0.3241, 0.5883, 0.6684], ["O", 0.8773, 0.4642, 0.6901], ["Y", 0.4036, 0.3357, 0.5155], ["Y", 0.8755, 0.4948, 0.7601], ["Y", 0.3291, 0.6753, 0.5149], ["O", 0.0615, 0.2692, 0.958], ["Y", 0.1567, 0.8338, 0.5905], ["O", 0.9231, 0.291, 0.7671], ["O", 0.6689, 0.5388, 0.7494], ["O", 0.7334, 0.9981, 0.9504], ["O", 0.4505, 0.409, 0.7401], ["O", 0.8277, 0.7999, 0.8575], ["O", 0.25, 0.2694, 0.5613], ["O", 0.7528, 0.4527, 0.5434], ["Y", 0.1034, 0.147, 0.9066], ["Y", 0.0844, 0.1484, 0.7544], ["O", 0.0519, 0.5078, 0.8023], ["O", 0.7627, 0.0188, 0.6242], ["Y", 0.6984, 0.1732, 0.5786], ["Y", 0.7148, 0.4861, 0.8923], ["O", 0.0688, 0.1382, 0.8226], ["O", 0.2556, 0.0269, 0.7635], ["Y", 0.3963, 0.9826, 0.9226], ["O", 0.1022, 0.6562, 0.8891], ["O", 0.2579, 0.395, 0.6406], ["Pr", 0.2616, 0.524, 0.7711], ["O", 0.6566, 0.1944, 0.6914], ["O", 0.4502, 0.5046, 0.4709], ["O", 0.3811, 0.6854, 0.7245], ["Y", 0.5678, 0.3896, 0.8027], ["Y", 0.9862, 0.337, 0.839], ["O", 0.5321, 0.5717, 0.6562], ["O", 0.8888, 0.8545, 0.9845], ["O", 0.9809, 0.8445, 0.6324], ["O", 0.6113, 0.6535, 0.8736], ["Y", 0.8971, 0.0045, 0.8445], ["Y", 0.4829, 0.0065, 0.5384], ["Y", 0.8788, 0.4093, 0.5984], ["Pr", 0.3734, 0.6803, 0.8725], ["Y", 0.1792, 0.4623, 0.5772], ["O", 0.3964, 0.4829, 0.8331], ["Y", 0.9708, 0.0585, 0.6488], ["O", 0.7071, 0.5315, 0.9583], ["O", 0.1938, 0.0165, 0.9598], ["O", 0.6197, 0.2146, 0.7762], ["Pr", 0.6324, 0.4082, 0.6903], ["O", 0.0222, 0.8959, 0.7974], ["O", 0.91, 0.4519, 0.8896], ["Pr", 0.0004, 0.7498, 0.4893], ["O", 0.1568, 0.6585, 0.5466], ["O", 0.2948, 0.1062, 0.8829], ["O", 0.4154, 0.2238, 0.8148], ["Pr", 0.0539, 0.1591, 0.5471], ["O", 0.6224, 0.8147, 0.7767], ["O", 0.115, 0.1831, 0.6751], ["O", 0.7915, 0.7581, 0.6992], ["Pr", 0.3868, 0.2118, 0.7432], ["Y", 0.1982, 0.9601, 0.8275], ["Y", 0.9162, 0.6607, 0.6589], ["O", 0.0573, 0.9528, 0.8831], ["O", 0.8782, 0.3835, 0.9868], ["Y", 0.0681, 0.4905, 0.9266], ["O", 0.3838, 0.5133, 0.5548], ["Y", 0.7114, 0.6797, 0.8149], ["O", 0.3494, 0.8493, 0.5456], ["O", 0.8846, 0.686, 0.7794], ["O", 0.5485, 0.0045, 0.4673], ["Y", 0.5918, 0.7141, 0.7177], ["O", 0.3856, 0.3558, 0.9809], ["O", 0.7344, 0.2131, 0.4563], ["O", 0.1543, 0.3383, 0.8802], ["O", 0.2636, 0.5292, 0.9472], ["O", 0.68, 0.9624, 0.5437], ["O", 0.6271, 0.6305, 0.4352], ["Y", 0.0322, 0.701, 0.8281], ["O", 0.496, 0.0876, 0.6006], ["Y", 0.0901, 0.3881, 0.6831], ["O", 0.0342, 0.5101, 0.6235], ["Y", 0.7826, 0.1686, 0.7436], ["O", 0.2597, 0.7633, 0.6439], ["Y", 0.3614, 0.3024, 0.8705], ["O", 0.5177, 0.164, 0.9532], ["O", 0.1573, 0.5588, 0.7076], ["Y", 0.8683, 0.8684, 0.7506], ["Y", 0.5746, 0.0402, 0.6596], ["O", 0.0092, 0.3722, 0.5442], ["O", 0.5302, 0.7874, 0.9499], ["O", 0.5438, 0.2076, 0.5308], ["O", 0.2379, 0.7483, 0.8179], ["Pr", 0.3128, 0.8837, 0.7056], ["Y", 0.1047, 0.8165, 0.9285], ["O", 0.2058, 0.7223, 0.4606], ["Y", 0.7586, 0.0235, 0.4839], ["O", 0.5977, 0.3228, 0.8794], ["Y", 0.6705, 0.838, 0.9017], ["O", 0.7849, 0.6589, 0.6063], ["O", 0.5153, 0.8832, 0.693], ["O", 0.0311, 0.6641, 0.97], ["O", 0.3753, 0.8706, 0.4348], ["O", 0.8419, 0.1699, 0.5266], ["O", 0.1449, 0.0414, 0.6013], ["O", 0.1178, 0.1347, 0.4347], ["O", 0.6778, 0.3668, 0.6165], ["O", 0.3681, 0.8915, 0.9912], ["Y", 0.8529, 0.3637, 0.498], ["O", 0.7538, 0.4733, 0.8215], ["Y", 0.2792, 0.182, 0.6286], ["Y", 0.8163, 0.8573, 0.587], ["Y", 0.7089, 0.1733, 0.9112], ["O", 0.6957, 0.0291, 0.8682], ["O", 0.1946, 0.3163, 0.7445], ["O", 0.8688, 0.3738, 0.4251]]}, "structure_after_r2scan": {"lattice_angstrom": [[10.88, 0.0, 0.0], [0.0, 10.88, 0.0], [0.0, 0.0, 32.418]], "sites_fractional": [["Si", 0.0178, 0.0292, 0.4192], ["Si", 0.2283, 0.2303, 0.4221], ["Si", 0.9691, 0.4891, 0.4179], ["Si", 0.2659, 0.7774, 0.4169], ["Si", 0.4812, 0.9731, 0.4225], ["Si", 0.7639, 0.2673, 0.4101], ["Si", 0.5121, 0.5346, 0.4252], ["Si", 0.7273, 0.7354, 0.4217], ["Si", 0.1263, 0.3805, 0.3813], ["Si", 0.3734, 0.1227, 0.3815], ["Si", 0.1229, 0.8845, 0.3774], ["Si", 0.3749, 0.6305, 0.3784], ["Si", 0.6114, 0.3843, 0.3797], ["Si", 0.878, 0.1255, 0.3735], ["Si", 0.6226, 0.8748, 0.3785], ["Si", 0.8679, 0.6325, 0.3772], ["Si", 0.0061, 0.2559, 0.3351], ["Si", 0.2531, 0.0032, 0.3355], ["Si", 0.9999, 0.7526, 0.3361], ["Si", 0.2509, 0.501, 0.337], ["Si", 0.4963, 0.2493, 0.3374], ["Si", 0.7486, 0.9973, 0.3354], ["Si", 0.5005, 0.7506, 0.3352], ["Si", 0.7455, 0.5002, 0.3359], ["Si", 0.125, 0.125, 0.2937], ["Si", 0.375, 0.375, 0.2937], ["Si", 0.125, 0.625, 0.2937], ["Si", 0.375, 0.875, 0.2937], ["Si", 0.625, 0.125, 0.2937], ["Si", 0.875, 0.375, 0.2937], ["Si", 0.625, 0.625, 0.2937], ["Si", 0.875, 0.875, 0.2937], ["Si", 0.0, 0.0, 0.2517], ["Si", 0.25, 0.25, 0.2517], ["Si", 0.0, 0.5, 0.2517], ["Si", 0.25, 0.75, 0.2517], ["Si", 0.5, 0.0, 0.2517], ["Si", 0.75, 0.25, 0.2517], ["Si", 0.5, 0.5, 0.2517], ["Si", 0.75, 0.75, 0.2517], ["Si", 0.125, 0.375, 0.2098], ["Si", 0.375, 0.125, 0.2098], ["Si", 0.125, 0.875, 0.2098], ["Si", 0.375, 0.625, 0.2098], ["Si", 0.625, 0.375, 0.2098], ["Si", 0.875, 0.125, 0.2098], ["Si", 0.625, 0.875, 0.2098], ["Si", 0.875, 0.625, 0.2098], ["Si", 0.0, 0.25, 0.1678], ["Si", 0.25, 0.0, 0.1678], ["Si", 0.0, 0.75, 0.1678], ["Si", 0.25, 0.5, 0.1678], ["Si", 0.5, 0.25, 0.1678], ["Si", 0.75, 0.0, 0.1678], ["Si", 0.5, 0.75, 0.1678], ["Si", 0.75, 0.5, 0.1678], ["Si", 0.125, 0.125, 0.1259], ["Si", 0.375, 0.375, 0.1259], ["Si", 0.125, 0.625, 0.1259], ["Si", 0.375, 0.875, 0.1259], ["Si", 0.625, 0.125, 0.1259], ["Si", 0.875, 0.375, 0.1259], ["Si", 0.625, 0.625, 0.1259], ["Si", 0.875, 0.875, 0.1259], ["Si", 0.0018, 0.9979, 0.0832], ["Si", 0.2471, 0.2536, 0.0843], ["Si", 0.002, 0.5012, 0.0845], ["Si", 0.2568, 0.7396, 0.0829], ["Si", 0.4999, 0.0033, 0.0838], ["Si", 0.7535, 0.2424, 0.0819], ["Si", 0.5064, 0.4951, 0.0815], ["Si", 0.7456, 0.7509, 0.0854], ["Si", 0.1356, 0.3882, 0.0415], ["Si", 0.3647, 0.1234, 0.0429], ["Si", 0.1159, 0.8546, 0.0442], ["Si", 0.3893, 0.6235, 0.0369], ["Si", 0.6218, 0.356, 0.0385], ["Si", 0.8851, 0.1224, 0.0373], ["Si", 0.6325, 0.8821, 0.0425], ["Si", 0.8568, 0.6118, 0.0459], ["Si", 0.9914, 0.2846, 0.0016], ["Si", 0.2492, 0.9758, 0.0066], ["Si", 0.968, 0.7405, 0.0052], ["Si", 0.2933, 0.473, 0.9949], ["Si", 0.4783, 0.2418, 0.9953], ["Si", 0.783, 0.9673, 0.9972], ["Si", 0.4887, 0.7888, 0.9995], ["Si", 0.7615, 0.4722, 0.9993], ["O", 0.9736, 0.5347, 0.4661], ["O", 0.2872, 0.2725, 0.4652], ["O", 0.9217, 0.0492, 0.7129], ["O", 0.9243, 0.2158, 0.6038], ["O", 0.4966, 0.8876, 0.871], ["Pr", 0.5963, 0.534, 0.5854], ["O", 0.9735, 0.8666, 0.5445], ["O", 0.3774, 0.0936, 0.6766], ["O", 0.7863, 0.7973, 0.4631], ["O", 0.9073, 0.1709, 0.8825], ["O", 0.7801, 0.007, 0.7847], ["Pr", 0.5726, 0.0029, 0.8132], ["O", 0.9603, 0.9724, 0.4614], ["O", 0.2999, 0.8096, 0.9157], ["Y", 0.322, 0.5903, 0.6642], ["O", 0.8743, 0.4637, 0.6862], ["Y", 0.4036, 0.3383, 0.5128], ["Y", 0.8822, 0.4993, 0.7573], ["Y", 0.3285, 0.678, 0.5125], ["O", 0.0615, 0.2672, 0.9581], ["Y", 0.152, 0.8346, 0.5868], ["O", 0.9155, 0.2934, 0.765], ["O", 0.6738, 0.5339, 0.7466], ["O", 0.7333, 0.001, 0.9511], ["O", 0.4573, 0.4029, 0.7371], ["O", 0.8342, 0.8006, 0.8588], ["O", 0.2485, 0.2704, 0.5588], ["O", 0.7469, 0.438, 0.5425], ["Y", 0.1071, 0.1414, 0.9087], ["Y", 0.082, 0.1523, 0.7466], ["O", 0.063, 0.5071, 0.799], ["O", 0.7603, 0.0221, 0.6219], ["Y", 0.6958, 0.1737, 0.5744], ["Y", 0.7157, 0.4797, 0.8902], ["O", 0.075, 0.1411, 0.8164], ["O", 0.2381, 0.0222, 0.7515], ["Y", 0.3999, 0.9747, 0.9259], ["O", 0.1114, 0.6493, 0.8849], ["O", 0.2551, 0.3968, 0.6367], ["Pr", 0.2675, 0.5103, 0.7653], ["O", 0.6337, 0.1924, 0.6962], ["O", 0.4472, 0.5063, 0.4695], ["O", 0.3807, 0.6809, 0.7211], ["Y", 0.5801, 0.4045, 0.7971], ["Y", 0.9954, 0.3323, 0.8363], ["O", 0.5292, 0.567, 0.6537], ["O", 0.883, 0.855, 0.9855], ["O", 0.9746, 0.8451, 0.63], ["O", 0.613, 0.6509, 0.8719], ["Y", 0.9053, 0.9988, 0.8429], ["Y", 0.4797, 0.0075, 0.5356], ["Y", 0.8756, 0.4077, 0.5963], ["Pr", 0.381, 0.6882, 0.8684], ["Y", 0.1754, 0.4637, 0.5734], ["O", 0.3984, 0.4549, 0.826], ["Y", 0.9661, 0.0592, 0.6455], ["O", 0.7102, 0.522, 0.9561], ["O", 0.1951, 0.0078, 0.9604], ["O", 0.6081, 0.2142, 0.7811], ["Pr", 0.6344, 0.4081, 0.6872], ["O", 0.0264, 0.8979, 0.7938], ["O", 0.9101, 0.4378, 0.8878], ["Pr", 0.9984, 0.7517, 0.4857], ["O", 0.1576, 0.6587, 0.5447], ["O", 0.2965, 0.0998, 0.8872], ["O", 0.386, 0.1348, 0.8119], ["Pr", 0.0534, 0.1603, 0.5451], ["O", 0.6123, 0.8055, 0.778], ["O", 0.1095, 0.1856, 0.6718], ["O", 0.7927, 0.7523, 0.699], ["Pr", 0.3973, 0.1995, 0.741], ["Y", 0.2122, 0.9851, 0.8207], ["Y", 0.9101, 0.6613, 0.6552], ["O", 0.073, 0.9491, 0.8792], ["O", 0.8792, 0.3802, 0.9879], ["Y", 0.0699, 0.4866, 0.9242], ["O", 0.3871, 0.5166, 0.5537], ["Y", 0.7243, 0.686, 0.8157], ["O", 0.3439, 0.8526, 0.5433], ["O", 0.8929, 0.6893, 0.7782], ["O", 0.5475, 0.0049, 0.4663], ["Y", 0.5904, 0.7139, 0.7178], ["O", 0.3846, 0.356, 0.9836], ["O", 0.7335, 0.2117, 0.4552], ["O", 0.1621, 0.3282, 0.878], ["O", 0.2518, 0.5246, 0.9509], ["O", 0.6775, 0.9649, 0.5417], ["O", 0.6261, 0.6304, 0.4361], ["Y", 0.0515, 0.7068, 0.8239], ["O", 0.4913, 0.0865, 0.5982], ["Y", 0.0885, 0.3905, 0.6777], ["O", 0.0313, 0.512, 0.6201], ["Y", 0.7719, 0.1663, 0.7456], ["O", 0.2538, 0.7667, 0.6415], ["Y", 0.3624, 0.2769, 0.8625], ["O", 0.52, 0.1658, 0.954], ["O", 0.1558, 0.557, 0.7039], ["Y", 0.8787, 0.871, 0.7472], ["Y", 0.5736, 0.0424, 0.6569], ["O", 0.007, 0.3732, 0.5422], ["O", 0.5427, 0.7921, 0.9529], ["O", 0.541, 0.2093, 0.5294], ["O", 0.2518, 0.7675, 0.8176], ["Pr", 0.3142, 0.8842, 0.7006], ["Y", 0.1126, 0.8092, 0.9254], ["O", 0.2024, 0.7235, 0.4591], ["Y", 0.7585, 0.0208, 0.4812], ["O", 0.6014, 0.3141, 0.8759], ["Y", 0.6755, 0.8367, 0.9034], ["O", 0.777, 0.6596, 0.6031], ["O", 0.5218, 0.8843, 0.6912], ["O", 0.0201, 0.6664, 0.9654], ["O", 0.3742, 0.8702, 0.4354], ["O", 0.8435, 0.165, 0.5242], ["O", 0.1424, 0.0417, 0.5989], ["O", 0.1152, 0.1348, 0.4359], ["O", 0.6754, 0.3576, 0.6158], ["O", 0.3751, 0.8931, 0.9943], ["Y", 0.8525, 0.3597, 0.496], ["O", 0.7604, 0.4824, 0.8195], ["Y", 0.2779, 0.1821, 0.6252], ["Y", 0.8118, 0.8581, 0.584], ["Y", 0.7161, 0.1702, 0.91], ["O", 0.7009, 0.0226, 0.8688], ["O", 0.2042, 0.3132, 0.7407], ["O", 0.8686, 0.3735, 0.4245]]}, "definitions": "The barrier for holes is the channel's valence edge less the insulator's, and that for electrons is the insulator's conduction edge less the channel's. By our own rule, the glass's valence edge passes over one filled level for every 20 anions, which in oxides usually puts it 0.2 to 0.7 eV under the highest, and with nitrogen can put it further. Its conduction edge passes over up to as many empty levels that are spread over fewer than ten atoms.", "run_times": ["r²SCAN and HSE06 on the channel's crystal in our DFT code (8 atoms): 26 s on 16 vCPUs (Intel Xeon).", "melt, quench and vibrations of the glass with PET-MAD, 6 runs (100 atoms): 2,038 to 2,684 s each on 4 vCPUs (AMD EPYC).", "r²SCAN relaxation of the glass in our DFT code, 6 runs (100 atoms): 202 to 702 s each on 16 vCPUs (AMD EPYC).", "levels of the glass in our DFT code, once with HSE06 and twice with dielectric-dependent PBE0, 6 runs (100 atoms): 234 to 413 s each on 16 vCPUs (AMD EPYC, Intel Xeon).", "melt and quench of the insulator on the channel with PET-MAD, 10 runs (214 atoms): 540 to 1,103 s each on 16 vCPUs (AMD EPYC, Intel Xeon).", "r²SCAN relaxation of the stack in our DFT code, 10 runs (214 atoms): 130 to 436 s each on 16 vCPUs (AMD EPYC, Intel Xeon)."]}